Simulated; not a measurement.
{"formula": "BaCaHfZrO6", "space_group": "F-43m", "property": "band gap under pressure", "method": {"name": "r²SCAN, from cells of slightly less and more volume with the shape and atoms relaxed, at 0 K", "program": "dft", "known_error": "In our tests of r²SCAN on nine mostly stiff crystals without moments, the gap's dE/d ln V was on average 1.0 eV from the measured one and its dE/dP 7 meV per GPa, though a soft crystal's error per GPa can be many times that."}, "notes": ["The slopes leave out spin–orbit coupling, which can change them.", "The remaining notes are on the crystal's structure and ground state.", "The gap in r²SCAN is typically 20 to 30% too narrow, by our tests."], "caution": "Some of these results are doubtful; see the notes after them.", "values": {"gap_slope_with_pressure_meV_per_GPa": 13.9, "gap_slope_with_log_volume_eV": -2.36, "least_direct_gap_slope_with_log_volume_eV": -2.36, "hydrostatic_bulk_modulus_GPa": 170}, "structure": {"cell": {"a": 8.292}, "sites": [["Ba", "4a", 0, 0, 0], ["Ca", "4b", 0.5, 0.5, 0.5], ["Hf", "4c", 0.25, 0.25, 0.25], ["Zr", "4d", 0.75, 0.75, 0.75], ["O", "24g", 0.0009, 0.25, 0.25]], "relaxed_in": "r²SCAN", "starting_structure": "a calculated one from the Materials Project"}, "ground_state": {"method": "r²SCAN", "program": "dft", "energy_above_hull_meV_per_atom": 102, "band_gap_eV": 4.01, "band_gap_with_spin_orbit_eV": 3.95, "magnetic_order": "none"}, "notes_on_the_results": {"notes": ["With 2% less and more volume (steps of 0.02 in ln V), and the shape and atoms relaxed, the pressure changes by +3.55 and −3.25 GPa, which is a bulk modulus of 170 GPa.", "The r²SCAN gap changes by +46 meV when squeezed and by −48 meV when stretched, so dE/d ln V is −2.36 eV and dE/dP is 13.9 meV per GPa.", "The gap stays direct, so the least direct gap has nearly the same slope.", "A small strain leads to a lower energy, so the structure may be unstable, and these results are for it with its symmetry kept."]}, "run_times": {"this_property": ["r²SCAN relaxation in a fixed cell, 3 runs (10 atoms, 7×7×7 k-mesh): from 10 s (1 step) to 14 s (3 steps) on 4 vCPUs (AMD EPYC), summing to 36 s.", "r²SCAN single point with band energies, 3 runs (10 atoms, 4×4×4 k-mesh, bands at 22 k-points): 9 s each on 4 vCPUs (AMD EPYC), summing to 27 s.", "Together these used 4.2 vCPU-minutes."]}}